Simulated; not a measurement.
{"formula": "SrPtCuIn5", "space_group": "Imm2", "property": "optical response and colour of a metal", "method": {"name": "r²SCAN", "program": "dft", "known_error": "In our tests on 21 metals, its reflectance near 633 nm missed the measured one by 4 percentage points in the median, but by 19 to 28 in copper, TiN and AuAl₂, and in an earlier test by 38 in VN."}, "notes": ["The spectrum is that of independent particles, without local fields or spin–orbit coupling. The free electrons' damping isn't calculated, but taken as 0.1 eV. The transitions between bands are smeared by 0.1 eV, and their lifetimes, which would smooth peaks and dips, are left out.", "A reflectance is a flat surface's at normal incidence, and the colour is that of its mirror reflection in daylight. They and ε are means over polarisations. The film is free-standing and has that mean ε, and the sunlight is AM1.5G. The sphere is far smaller than the wavelength, and a value for a range is a mean over photon energy.", "The lowest plasmon is taken as the first energy at which ε₁ rises through zero with an ε₂ under 2, or under 5 if that zero is sharp. The strongest peak of energy loss can lie far higher. Over 8 eV ε₁ often grazes zero, so the plasmon can be many eV wide, and another zero could have counted. Its energy hasn't been tested against measurement."], "structure": {"cell": {"a": 4.376, "b": 7.964, "c": 10.677}, "sites": [["Sr", "2a", 0, 0, 0], ["Pt", "2b", 0, 0.5, 0.2462], ["Cu", "2b", 0, 0.5, 0.755], ["In", "2b", 0, 0.5, 0.9973], ["In", "4d", 0, 0.1933, 0.3528], ["In", "4d", 0, 0.1968, 0.6591]], "relaxed_in": "r²SCAN", "starting_structure": "a calculated one from the Open Quantum Materials Database"}, "values": {"unscreened_plasma_energy_of_free_electrons_eV": 4.62, "least_unscreened_plasma_energy_over_polarisations_eV": 4.32, "polarisation_of_plasmon_and_onset": "along a", "lowest_plasmon_eV": 11.76, "interband_onset_eV": null, "reflectance_percent": {"450 nm": 63, "550 nm": 68, "633 nm": 69, "650 nm": 69}, "permittivity_at_633_nm": {"ε1": -14, "ε2": 26}, "interband_ε2": {"0.5 eV": 46, "0.75 eV": 42, "1 eV": 48, "1.25 eV": 48, "1.5 eV": 38, "2 eV": 24, "3 eV": 11, "5 eV": 4.8}, "plasmonic_quality_−ε1/ε2_at_633_nm": 0.54, "colour_CIELAB": {"L*": 86, "a*": 0, "b*": 4, "C*": 4}, "sunlight_absorbed_by_an_opaque_piece_percent": 33, "daylight_through_a_10_nm_film_percent": 20, "width_of_hyperbolic_range_eV": 0.0, "absorption_of_a_small_sphere_in_water_um2_per_um3": {"400 to 700 nm": 14, "700 to 1350 nm": 3.4}, "mean_interband_ε2_from_800_to_2500_nm": 44}, "ground_state": {"method": "r²SCAN", "program": "dft", "energy_above_hull_meV_per_atom": 36, "magnetic_order": "none"}, "notes_on_the_results": {"notes": ["The free electrons' plasma energy is 4.62 eV (5.1 along a, 4.3 along b and 4.4 along c). The plasmon is given for light polarised along a, where the crystal conducts best. That polarisation's ε₁ first rises through zero at 0.89 eV, but with an ε₂ of 32 that is too damped to count as a plasmon. The lowest zero that is sharp, or has little loss, is the plasmon at 11.76 eV.", "Up to 8 eV, the mean ε₂ of the transitions between bands has a local peak of 51 at 1.1 eV. For light polarised along a, the ε₂ of the transitions between bands is already over 1 at 0.3 eV, the lowest energy that is looked at, so no onset is given. A clear window, in which it stays under 1 just above the plasmon, is looked for only where the plasmon lies under 5 eV.", "At 633 nm, depending on the polarisation, it reflects 71% along a, 65% along b and 72% along c, a contrast of 7 points.", "The absorption of a small sphere of it in water has no strong, clear peak between 0.5 and 5 eV, but rises to 112 μm² per μm³ by 5 eV. The sphere's plasmon needs ε₁ near −3.5 and a small ε₂.", "From 0.61 eV to 0.88 eV, ε₁ is negative for one polarisation and positive for another, and that is the widest of several such stretches. But to count as hyperbolic it has to be larger in size than ε₂ in both, and no such range is 0.05 eV wide. Within that stretch it comes nearest at 0.84 eV, where ε is −5.8 + 32i along a, 6.3 + 42i along b and 2.6 + 63i along c."]}, "run_times": {"this_property": ["r²SCAN single point with independent-particle optics (8 atoms, 320 k-points, 80-point k-mesh for the optics, 120 bands, k·p interpolation between the k-points): 78 s on 4 vCPUs (AMD EPYC)."]}}